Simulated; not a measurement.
{"formula": "Pt2Sn3", "space_group": "P6_3/mmc", "property": "relaxed structure and formation energy", "method": {"name": "r²SCAN", "program": "our DFT code", "known_error": "On alloys and other crystals with few anions or none in our tests, it missed measured formation enthalpies by 0.05 eV per atom and volumes by 1.5% on average."}, "notes": ["A learned potential took the relaxation's first steps, and DFT finished it. No distortion of lower symmetry was looked for, except any that an order of spins or orbitals brings, so the crystal may be unstable against one.", "The values with spin–orbit coupling rest on a further run, with no atom moved. All the others leave it out. In our tests on six compounds, our DFT code and VASP differed by 0.01 eV per atom on average in the coupling's effect on the formation energy.", "The hull is built from a list of measured and predicted phases of these elements, in the same method. Most of those were relaxed by a learned potential and then loosely by DFT, which in a few left the potential's cell as it was.", "In our tests the cohesive energies of 22 transition metals missed by 0.4 eV per atom on average, and a compound carries its elements' errors in proportion.", "The states at the Fermi level are averaged over about 0.1 eV.", "A label such as Sn1 counts that element's sites, in the structure's order.", "The formation energy is relative to fcc Pt and grey Sn.", "r²SCAN puts grey tin, the reference for Sn, about 0.1 eV per atom too far below white tin, the metal (against the real difference in Mehl et al., arXiv:2010.07168). So a metal's formation energy can be about 0.1 eV too high for each Sn atom, as our fit to measured intermetallics also finds, with a wide scatter. That changes its energy above the hull only where elemental Sn is a competing phase."], "structure": {"cell": {"a": 4.368, "c": 13.068}, "sites": [["Pt", "4f", "1/3", "2/3", 0.1428], ["Sn", "2b", 0, 0, 0.25], ["Sn", "4f", "1/3", "2/3", 0.5714]], "relaxed_in": "r²SCAN", "before_relaxation": {"source": "a measured one from the Crystallography Open Database", "space_group": "P6_3/mmc", "cell": {"a": 4.334, "c": 12.96}, "sites": [["Pt", "4f", "1/3", "2/3", 0.143], ["Sn", "2b", 0, 0, 0.25], ["Sn", "4f", "1/3", "2/3", 0.57]]}}, "values": {"formation_energy_eV_per_atom": -0.512, "energy_above_hull_meV_per_atom": 0, "cohesive_energy_eV_per_atom": 4.74, "band_gap_eV": 0.0, "states_at_fermi_level_per_eV_per_atom": 0.3, "unenhanced_sommerfeld_coefficient_mJ_per_K2_per_mol_of_atoms": 0.71, "density_g_per_cm3": 11.48, "volume_Å3_per_atom": 21.6, "magnetic_order": "none", "formation_energy_with_spin_orbit_eV_per_atom": -0.485, "band_gap_with_spin_orbit_eV": 0.0, "states_at_fermi_level_with_spin_orbit_per_eV_per_atom": 0.3, "dimensions_of_bonding": 3, "is_polar": false, "nearest_neighbours_Å": {"Pt–Sn": 2.69}, "neighbours": {"Pt": "7 Sn (3 at 2.69, 1 at 2.80 and 3 at 2.88 Å) and 1 Pt at 2.80 Å", "Sn1": "6 Pt at 2.88 Å and 6 Sn at 3.44 Å", "Sn2": "4 Pt (3 at 2.69 and 1 at 2.80 Å) and 6 Sn (3 at 3.14 and 3 at 3.44 Å)"}, "lowest_mixture_of_other_formulas": [{"formula": "PtSn2", "space_group": "Fm-3m", "share_of_atoms": 0.6, "formation_energy_eV_per_atom": -0.438, "structure_is_from": "the Materials Project"}, {"formula": "PtSn", "space_group": "P6_3/mmc", "share_of_atoms": 0.4, "formation_energy_eV_per_atom": -0.607, "structure_is_from": "the Materials Project"}], "energy_above_that_mixture_meV_per_atom": -6}, "measured": ["Measured at an unlisted temperature: a = 4.334 Å and c = 12.960 Å (Zeitschrift für Metallkunde 40, 405, 1949; COD 1522860). The relaxed volume is 2.4% larger. In the measured cell, the relaxed fractional coordinates put every atom within 0.02 Å of its measured place.", "Measured: volume 21.08 Å³/atom (diffraction)."], "notes_on_the_results": {"notes": ["Another structure of this formula, one built by analogy with a form of Pt₂Ge₃, in space group Pnma, lies 27 meV per atom above the crystal.", "The relaxed crystal is itself among the listed phases, one from the Materials Project, and the Materials Project or the COD lists a sample in its space group.", "No lower state came from starting with parallel spins."]}, "run_times": {"relaxation_and_ground_state": ["Our DFT code, r²SCAN single point, 5 runs (10 atoms): from 5 s (192 k-points, light settings) to 52 s (192 k-points, spin-polarised, light settings) on 4 vCPUs, summing to 2.1 min.", "Our DFT code, r²SCAN relaxation (10 atoms, 243 k-points, 6 steps): 22 s on 16 vCPUs (AMD EPYC).", "Our DFT code, r²SCAN single point with band energies (10 atoms, 243 k-points, bands at 101 k-points): 12 s on 16 vCPUs (AMD EPYC).", "Our DFT code, r²SCAN single point with density of states (10 atoms, 147 k-points, 1,176-point k-mesh for the density of states): 30 s on 4 vCPUs (Intel Xeon).", "Our DFT code, r²SCAN+SOC single point with density of states (10 atoms, 147 k-points, 1,176-point k-mesh for the density of states): 1.8 min on 16 vCPUs (Intel Xeon).", "Together these used 49 vCPU-minutes."]}}